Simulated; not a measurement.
{"formula": "Eu2NH", "space_group": "R-3m", "property": "magnetic ground state among collinear orders", "method": {"name": "r²SCAN", "program": "dft", "known_error": "On compounds whose moments are Eu's in our tests, it told rightly whether a magnet has a net moment or is an antiferromagnet in 40 of 65, gave a net moment to 25 of the 51 antiferromagnets, and gave moments to all 6 that have no magnetic order. Its competing phases and elements may have used any of our builds. Put on one zero, their energies agreed within 0.13 meV per atom in nine of ten, but about one magnetic run in fifty ended in another state."}, "notes": ["The moments are spins alone, and a site's is that within a sphere whose radius is about 0.4 of its atom's shortest bond.", "The polarisation is averaged over about 0.1 eV.", "r²SCAN can make the volume of a compound of divalent Eu 5% too small.", "r²SCAN can choose the wrong magnetic order in a metal."], "caution": "Some of these results are doubtful; see the notes after them.", "structure": {"cell": {"a": 3.622, "c": 18.236}, "sites": [["Eu", "6c", 0, 0, 0.2578], ["N", "3a", 0, 0, 0], ["H", "3b", 0, 0, 0.5]], "relaxed_in": "r²SCAN", "starting_structure": "a calculated one, made by putting other elements into a structure from the Materials Project or the Crystallography Open Database and relaxing it with the learned potential PET-OMat"}, "values": {"magnetic_order": "ferromagnetic", "kind_of_order_is_decided_in_this_method": true, "net_moment_μB_per_formula_unit": 14.0, "magnetisation_T": 2.36, "site_moments_μB": {"Eu": 6.6, "N": -0.22}, "spin_polarisation_at_fermi_level_percent": 100, "whole_band_gap_of_the_insulating_spin_eV": 2.54, "list_of_orders": [{"order": "parallel spins", "energy_meV_per_magnetic_atom": 0}, {"order": "spins opposed in none of the Eu–Eu pairs at 3.46 Å, all at 3.93 Å and none at 5.01 Å", "energy_meV_per_magnetic_atom": 32}, {"order": "spins opposed in all of the Eu–Eu pairs at 3.46 Å, none at 3.93 Å and all at 5.01 Å", "energy_meV_per_magnetic_atom": 62}, {"order": "spins opposed in all of the Eu–Eu pairs at 3.46 Å, all at 3.93 Å and all at 5.01 Å", "energy_meV_per_magnetic_atom": 89}]}, "ground_state": {"method": "r²SCAN", "program": "dft", "energy_above_hull_meV_per_atom": 0}, "notes_on_the_results": {"notes": ["By their coarse meshes of k-points, the list's energies can be several meV off.", "The pairs that N bridges at over 140° are Eu–N–Eu at 5.01 Å (180°).", "This is the lowest state found from eight collinear starts. The list's distances and energies, per Eu, are from rougher runs with fewer k-points, on the structure relaxed from parallel spins. With the two compared states relaxed and with the full k-points, the best other state lies 28 meV per Eu higher. The best other state turns over less often than the simplest orders do, as with two layers up and two down, or unevenly, as with one spin in four. Against parallel spins, the lowest of the simplest lies at +84 meV per Eu with the full k-points. The list leaves out further states, from +93 up.", "It is a half-metal, with its gap in the minority spin. r²SCAN puts europium's filled 4f states too high, which often closes a gap, and then makes its magnetic order and spin polarisation unreliable. In that functional the crystal's electrons nearly fill whole bands, so the real one may well be a semiconductor."]}}